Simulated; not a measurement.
{"formula": "SrCuP2O7", "space_group": "P2_1/c", "property": "a calculation that gave no result", "of": {"calculation": "magnetocrystalline anisotropy", "settings": {"functional": "r2SCAN", "self-consistent": false}}, "method": {"name": "magnetocrystalline anisotropy, for the crystal as relaxed in r²SCAN+U (U = 3 eV on Cu)", "program": "dft"}, "notes": ["The remaining notes are on the crystal's structure and ground state.", "In our tests on ten oxides and oxychlorides of divalent Cu, the gap in r²SCAN with a U missed measured ones by 0.4 eV on average, and was from 1.0 too narrow to 0.4 too wide.", "r²SCAN+U can choose the wrong magnetic order, or give one to a crystal that really has none."], "structure": {"cell": {"a": 5.397, "b": 8.132, "c": 13.526, "beta": 112.82}, "sites": [["Sr", "4e", 0.0061, 0.1544, 0.2184], ["Cu", "4e", 0.3197, 0.6453, 0.6132], ["P", "4e", 0.3313, 0.1934, 0.0122], ["P", "4e", 0.4051, 0.0373, 0.6601], ["O", "4e", 0.1173, 0.1748, 0.9012], ["O", "4e", 0.1769, 0.0606, 0.6967], ["O", "4e", 0.2746, 0.0946, 0.0982], ["O", "4e", 0.3172, 0.1163, 0.5432], ["O", "4e", 0.3361, 0.6244, 0.7663], ["O", "4e", 0.3791, 0.6629, 0.4779], ["O", "4e", 0.4779, 0.6404, 0.1504]], "relaxed_in": "r²SCAN+U (U = 3 eV on Cu)", "starting_structure": "a measured one from the Crystallography Open Database"}, "ground_state": {"method": "r²SCAN+U", "program": "dft", "energy_above_hull_meV_per_atom": 0, "magnetic_order": "antiferromagnetic"}, "notes_on_the_results": {"notes": ["The anisotropy is not settled, since second variation couldn't be solved, and self-consistent runs alone aren't made for an order of so low a symmetry. The finest k-mesh has 24 points, with a smearing of 0.05 eV."]}, "run_times": {"this_calculation": ["r²SCAN single point with force-theorem magnetic anisotropy, stopped by an error (44 atoms, 24 k-points, spin-polarised): 1.8 min on 16 vCPUs (AMD EPYC).", "r²SCAN single point (44 atoms, 24 k-points, spin-polarised): 53 s on 16 vCPUs (AMD EPYC).", "pymatgen, Ewald sums of magnetic dipoles: 1 s on 4 vCPUs (Intel Xeon).", "Together these used 43 vCPU-minutes."]}}